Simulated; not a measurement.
{"formula": "In6TeO12", "space_group": "R-3", "property": "point defect", "of": {"defect": "Cl on O's site", "site": ["O", "18f", 0.0221, 0.2207, 0.3962]}, "method": {"name": "r²SCAN supercell at one k-point, searched from several starting structures in PBEsol, relaxed in VASP, given its energies by single points in our DFT code, corrected for its size, and set against HSE06's band edges", "program": "VASP 6.6.1 for the supercells' structures, with our DFT code for their energies, our DFT code for the band edges and the permittivity, and pydefect 0.10.1 for the correction", "known_error": "Twenty donors' levels were 0.15 eV from measured ones on average, but the seven deeper than 0.1 eV were 0.4 off and the worst 1.4; formation energies were 0.5 eV off for Schottky and Frenkel pairs, nearly all in halides, and a like calculation of neutral oxygen vacancies was 0.8 eV off. All those tests but the oxygen vacancies' had VASP's energies for the supercells, and not our DFT code's. The cells weren't relaxed again in our DFT code, which would usually change the energies only slightly."}, "notes": ["Charges from +1 to −1 were calculated, in a supercell of 76 atoms whose images lie 9.5 Å apart. There, at one mean-value k-point, away from Γ, VASP relaxed twelve defect structures with PBEsol, and then, with r²SCAN, the best at each charge that the defect held. A relaxation stops, often at its first step in the second functional, once it is predicted to gain under 4 meV more in the first or 8 meV in the second, and that gain is counted. One that runs out of steps may have up to 50 meV left. The size correction (after Kumagai and Oba) uses a static permittivity of 14.0 to 15.0 by axis. Of two sites it is on the one that is lowest at a charge of +1, by 0.05 eV in PBEsol. Its other charges were started only there, and on another site its levels may differ.", "The remaining notes are on the crystal's structure and ground state.", "The gap of an oxide of Zn, Cd, In or tetravalent Sn in r²SCAN is often half the real one."], "caution": "Some of these results are doubtful; see the notes after them.", "values": {"host_band_gap_eV": 2.87, "stable_charges": [1, 0], "transition_levels": [{"charges": "+1/0", "above_valence_band_eV": 2.86, "below_conduction_band_eV": 0.01, "kind": "shallow donor"}], "formation_energy_with_fermi_level_at_valence_band_top_eV": {"+1": -0.18, "0": 2.68}, "formation_energy_with_fermi_level_in_mid_gap_eV": 1.26, "growth_for_these_energies": {"favours_the_defect": "most", "chemical_potentials_from_elements_at_0_K_eV": {"Cl": -1.2, "O": -1.57}, "in_equilibrium_with": ["Cl₂ gas at 1000 K and 1 bar", "solid In₂O₃ from the Materials Project", "solid In₂TeO₆ from the Materials Project", "solid In(TeO₃)Cl from the Materials Project"]}}, "structure": {"cell": {"a": 9.479, "c": 9.016}, "sites": [["In", "18f", 0.0361, 0.2507, 0.6447], ["Te", "3a", 0, 0, 0], ["O", "18f", 0.0221, 0.2207, 0.3962], ["O", "18f", 0.0272, 0.1839, 0.8842]], "relaxed_in": "r²SCAN", "starting_structure": "a calculated one from the Materials Project"}, "ground_state": {"method": "r²SCAN", "program": "our DFT code", "energy_above_hull_meV_per_atom": 4, "magnetic_order": "none"}, "notes_on_the_results": {"notes": ["Aligned by the mean electrostatic potential, HSE06's valence-band top lies 0.75 eV below r²SCAN's, and its conduction-band bottom 0.21 eV above r²SCAN's, whose gap is 1.90 eV with the supercell's settings. These values leave out spin–orbit coupling, which hardly changes the ground state's gap. Unless it is said below, a deep level stays put while those edges move, so its depth changes by that edge's shift.", "The formation energies and levels are from single points in our DFT code with r²SCAN, at the same k-point, on the structures that VASP relaxed: the perfect cell's and the defect's at charges of +1 and −1. The elements' energies are our DFT code's too, as the chemical potentials are. The structures, the spins, the orbitals that decide which states count and the band masses are VASP's. So are r²SCAN's own gap and band edges above.", "The level (+1/0) is shallow: no deeper state of its electron was found by a search that began in PBEsol, and a hydrogen-like model with a calculated band mass of 0.22 free-electron masses binds it by roughly 0.014 eV.", "At a charge of +1, it has 4 In at 2.33 to 2.66 Å and 3 O at 2.74 to 2.81 Å, where O had 4 In at 2.08 to 2.25 Å and 3 O at 2.74 Å, and lies 0.3 Å off the site.", "These energies put the crystal 4 meV per atom above its competing phases of other formulas, which is within the functional's error, so it is taken as level with them, which narrows the chemical potentials' range or fixes them.", "At a charge of −1 the extra electrons spread widely from each of the search's usual starting structures that settled in PBEsol, whose conduction band lies too low. So four distorted starting structures were relaxed again at a k-point where that band lies 0.89 eV higher. The lowest structure that kept those electrons localised was relaxed in r²SCAN at the usual k-point, and kept them there too.", "With the Fermi level at the valence-band top, the formation energy is 6.85 eV at a charge of −1. By these runs that charge is never stable, and in a larger cell the defect may not keep it.", "Cl₂ and O₂ are taken as no richer than at 1000 K and 1 bar, and all else is at 0 K. With the Fermi level less than 0.18 eV above the valence-band top its energy is below zero, so it would form until it had pushed the Fermi level back. The supercell's shape and volume were held, and the strain around this Cl reaches its images, so the formation energies may be too high or too low.", "Only the nearest neighbours are listed, so longer bonds may be left out. HSE06 often makes so wide a gap too narrow, by a few tenths of an eV or, in the widest, by over 2 eV, so levels may lie further from one edge or both than is given, and one just inside the true gap may be missed. The edges' error also passes into the formation energies of charged states, and of those with a shallow or localised carrier."]}, "run_times": {"this_property": ["Our DFT code, HSE06 single point with band energies (19 atoms, 54 k-points, bands at 2 k-points): 71 s on 16 vCPUs (AMD EPYC).", "Our DFT code, r²SCAN single point with band energies (19 atoms, 100 k-points, bands at 4 k-points): 13 s on 4 vCPUs (AMD EPYC).", "Our DFT code, r²SCAN DFPT Γ-point phonons, permittivity and Born charges with their ground state (19 atoms, 81 k-points, further k-points of its own for the field's response): 58 s on 16 vCPUs (AMD EPYC).", "pydefect, finite-size charge corrections, 12 runs: 2 to 3 s each on 4 vCPUs (AMD EPYC), summing to 32 s.", "Our DFT code, r²SCAN single point, 3 runs (76 atoms, 1 k-point): from 31 s (charged cell) to 45 s on 4 vCPUs (Intel Xeon), summing to 1.8 min.", "Its runs, timed or not, include those on the perfect crystal, and any on an element, but not those behind its hull of competing phases."]}}